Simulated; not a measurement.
{"formula": "Li3LaAs2", "space_group": "P-3m1", "property": "surface energy and band edges", "of": {"face": "(0 1 -1 2)", "termination": "As, with Li at 0.34 Å beneath it as cut"}, "method": {"name": "r²SCAN on a slab, with HSE06 for the band edges that are marked so", "program": "dft", "known_error": "In our tests on ten faces, ionisation energies were on average 0.4 eV off in HSE06 and 0.8 in r²SCAN, and up to 1.1 and 1.7 too low (MgO), and seven faces' affinities 0.3 and 0.4 eV off on average, and up to 0.9 and 1.2; the surface energy is untested."}, "notes": ["The slab is bare and stoichiometric. A learned potential (PET-OMat) chose its cut and starting positions, from which r²SCAN relaxed it, with its middle held. A reconstruction may have been missed."], "structure": {"cell": {"a": 4.348, "c": 7.061}, "sites": [["Li", "1a", 0, 0, 0], ["Li", "2d", "1/3", "2/3", 0.1385], ["La", "1b", 0, 0, 0.5], ["As", "2d", "1/3", "2/3", 0.7608]], "relaxed_in": "r²SCAN", "starting_structure": "a calculated one from the Materials Project", "slab": {"atoms": 42, "thickness_A": 18.0, "surface_cell": {"a": 4.35, "b": 10.32, "gamma": 90.0}}}, "values": {"surface_energy_J_per_m2": 0.71, "ionisation_energy_eV": 4.19, "electron_affinity_eV": 3.37, "ionisation_energy_hse06_eV": 4.27, "electron_affinity_hse06_eV": 3.4, "gap_at_face_eV": 0.81, "tensile_surface_stress_averaged_over_directions_N_per_m": 0.2, "outer_atoms_move_out_from_slab_middle_A": {"As": -0.15}}, "ground_state": {"method": "r²SCAN", "program": "dft", "energy_above_hull_meV_per_atom": 0, "magnetic_order": "none"}, "notes_on_the_results": {"notes": ["The cut breaks 17.8 Li–As (2.61 to 3.03 Å) and 4.5 La–As (3.11 Å) bonds per nm², besides 13.4 Li–La (3.53 to 3.58 Å) and 4.5 Li–Li (2.69 Å) contacts, for the two new faces together.", "The remaining notes are on the crystal's structure and ground state.", "At its size, the gap in r²SCAN is typically 20 to 40% too narrow, by our tests, and can be under half the real one."]}, "run_times": {"this_property": ["The learned potential PET-OMat, first guess at the structure, which DFT may not use (6 atoms): 7 s on 4 vCPUs (AMD EPYC).", "The learned potential PET-OMat, screening and relaxations of candidate slabs, 3 runs (at most 128 atoms): from 42 s (1 face) to 3.3 min (12 faces) on 16 vCPUs, summing to 4.9 min.", "r²SCAN relaxation in a fixed cell, 5 runs (cell with vacuum): from 14 s (24 atoms, 18 k-points, 5 steps) to 58 s (84 atoms, 9 k-points, 4 steps) on 16 vCPUs (AMD EPYC), summing to 2.4 min.", "r²SCAN single point, 6 runs (cell with vacuum): from 12 s (24 atoms, 28 k-points) to 60 s (84 atoms, 16 k-points) on 16 vCPUs (AMD EPYC), summing to 2.3 min.", "r²SCAN single point, 2 runs (cell with vacuum): 25 s (24 atoms, 12 k-points) and 35 s (30 atoms, 8 k-points) on 4 vCPUs (AMD EPYC).", "r²SCAN single point, 4 runs: from 5 s (6 atoms, 294 k-points) to 2.8 min (60 atoms, 16 k-points, cell with vacuum) on 4 vCPUs (Intel Xeon), summing to 3.6 min.", "r²SCAN single point with band energies, 3 runs (cell with vacuum): from 31 s (36 atoms, 28 k-points, bands at 26 k-points) to 1.9 min (84 atoms, 16 k-points, bands at 20 k-points) on 16 vCPUs, summing to 3.3 min.", "r²SCAN single point with band energies, 2 runs (6 atoms, bands at 1 k-point): 7 s (144 k-points) and 7 s (196 k-points) on 4 vCPUs (AMD EPYC).", "HSE06 single point with band energies (6 atoms, 144 k-points, bands at 1 k-point): 15 s on 16 vCPUs (AMD EPYC).", "HSE06 single point, 3 runs (cell with vacuum): from 44 s (24 atoms, 12 k-points) to 2.4 min (60 atoms, 4 k-points) on 16 vCPUs (AMD EPYC), summing to 4.2 min.", "r²SCAN relaxation in a fixed cell (60 atoms, 9 k-points, cell with vacuum, 4 steps): 4 s on one H100 GPU.", "Together these used 5.0 vCPU-hours and 4 s of an H100.", "These runs were for 3 cuts of its faces together."]}}